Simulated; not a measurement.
{"formula": "Sr2BiTe", "space_group": "Cmcm", "property": "optical response and colour of a metal", "method": {"name": "r²SCAN+rVV10", "program": "dft", "known_error": "In our tests on 21 metals, its reflectance near 633 nm missed the measured one by 4 percentage points in the median, but by 19 to 28 in copper, TiN and AuAl₂, and in an earlier test by 38 in VN."}, "notes": ["The spectrum is that of independent particles, without local fields or spin–orbit coupling. The free electrons' damping isn't calculated, but taken as 0.1 eV. The transitions between bands are smeared by 0.1 eV, and their lifetimes, which would smooth peaks and dips, are left out.", "A reflectance is a flat surface's at normal incidence, and the colour is that of its mirror reflection in daylight. They and ε are means over polarisations. The film is free-standing and has that mean ε, and the sunlight is AM1.5G. The sphere is far smaller than the wavelength, and a value for a range is a mean over photon energy.", "The lowest plasmon is taken as the first energy at which ε₁ rises through zero with an ε₂ under 2, or under 5 if that zero is sharp. The strongest peak of energy loss can lie far higher."], "values": {"unscreened_plasma_energy_of_free_electrons_eV": 2.31, "least_unscreened_plasma_energy_over_polarisations_eV": 0.99, "polarisation_of_plasmon_and_onset": "along c", "lowest_plasmon_eV": 1.16, "interband_onset_eV": null, "width_of_clear_window_above_plasmon_eV": 0.11, "reflectance_percent": {"450 nm": 33, "550 nm": 30, "633 nm": 31, "650 nm": 32}, "permittivity_at_633_nm": {"ε1": 8.0, "ε2": 6.8}, "interband_ε2": {"0.5 eV": 2.0, "0.75 eV": 1.9, "1 eV": 0.49, "1.25 eV": 1.7, "1.5 eV": 2.8, "2 eV": 6.5, "3 eV": 7.6, "5 eV": 6.9}, "colour_CIELAB": {"L*": 62, "a*": -1, "b*": -3, "C*": 3}, "sunlight_absorbed_by_an_opaque_piece_percent": 69, "daylight_through_a_10_nm_film_percent": 50, "width_of_hyperbolic_range_eV": 0.74, "absorption_of_a_small_sphere_in_water_um2_per_um3": {"400 to 700 nm": 12, "700 to 1350 nm": 6.3}, "mean_interband_ε2_from_800_to_2500_nm": 1.7}, "structure": {"cell": {"a": 4.788, "b": 26.114, "c": 4.701}, "sites": [["Sr", "4c", 0, 0.0626, 0.25], ["Sr", "4c", 0, 0.3148, 0.25], ["Bi", "4c", 0, 0.4502, 0.25], ["Te", "4c", 0, 0.188, 0.25]], "relaxed_in": "r²SCAN+rVV10", "starting_structure": "a calculated one from the Alexandria database"}, "ground_state": {"method": "r²SCAN+rVV10", "program": "dft", "energy_above_hull_meV_per_atom": 102, "magnetic_order": "none"}, "notes_on_the_results": {"notes": ["The free electrons' plasma energy is 2.31 eV (1.7 along a, 1.0 along b and 3.5 along c). The plasmon is given for light polarised along c, where the crystal conducts best. With the transitions between bands, the lowest plasmon lies at 1.16 eV, where that polarisation's ε₁ rises through zero and ε₂, with the free electrons' part, is 1.2. By axis, the lowest plasmons are: none under 8 eV (a zero at 0.66 eV is too damped) along a, none under 8 eV (a zero at 0.27 eV is too damped) along b and 1.16 eV along c.", "Up to 8 eV, the mean ε₂ of the transitions between bands has local peaks of 8.7 at 2.6 eV and 7.0 at 4.9 eV. For light polarised along c, the ε₂ of the transitions between bands is already over 1 at 0.3 eV, the lowest energy that is looked at, so no onset is given. But it falls under 1 higher up. Counting only energies below 5 eV, it stays there longest from 0.63 eV, and that stretch ends at 1.27 eV. It stays under 1 from the plasmon up to 1.27 eV, which is a clear window of 0.11 eV.", "At 633 nm, by axis, ε is 8.3 + 2.2i along a, 12 + 11i along b and 3.4 + 7.0i along c. Depending on the polarisation, it reflects 24% along a, 40% along b and 30% along c, a contrast of 15 points by the unrounded values.", "Between 0.5 and 5 eV, a small sphere of it in water absorbs with its most prominent peak at 1.03 eV, where its cross-section for each volume is 26 μm² per μm³ and ε is −3.3 + 1.4i for the polarisation that absorbs most. By 5 eV that cross-section has risen further, to 47. The sphere's plasmon needs ε₁ near −3.5 and a small ε₂.", "From 0.36 eV to 1.10 eV the crystal is hyperbolic: ε₁ is negative for one polarisation and positive for another, and in both larger in size than ε₂. The loss matters least at 0.90 eV, where ε is 3.1 + 1.8i along a, 8.2 + 2.1i along b and −7.6 + 2.2i along c. Its lower end is set by the positive ε₁, and just beyond it ε is 4.3 + 4.7i along b. Its upper end is set by the negative ε₁, and just beyond it ε is −1.2 + 1.2i along c.", "The remaining notes are on the crystal's structure and ground state.", "Spin–orbit coupling takes the ground state's density of states at the Fermi level from 0.47 to 0.25 per eV per atom."]}, "run_times": {"this_property": ["r²SCAN+rVV10 single point with independent-particle optics (8 atoms, 243 k-points, 150 bands, k·p interpolation between the k-points): 2.7 min on 4 vCPUs (Intel Xeon)."]}}